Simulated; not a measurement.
{"formula": "Cs2NaLuAt6", "space_group": "Fm-3m", "property": "refractive index and optical absorption", "method": {"name": "r²SCAN+rVV10 by independent particles, moved to HSE06's gap, without excitons, local fields, phonons or spin–orbit coupling", "program": "dft", "known_error": "In our tests on 54 crystals with direct gaps over 1.2 eV, it missed the refractive index measured below the gap by 3% on average, while Abbe numbers were about a quarter too high, and absorption near the edge was often only half the measured."}, "notes": ["If p, d or f levels of At form a band edge, spin–orbit coupling mixes them, which can brighten a weak or forbidden transition, though not one that parity forbids.", "The onsets rest on HSE06's gap, which is too narrow in such halides, and leave out excitons, which lower a real edge and so take back part of that error. In our tests on five, that gap lay from 1.5 eV under the measured edge of absorption to 0.3 above it.", "The remaining notes are on the crystal's structure and ground state.", "Nearly all the compounds of At from which the hull is built are copies of like elements' compounds, so a missing competing phase is likelier than usual.", "Spin–orbit coupling, left out unless a result names it, is strong in At. In our r²SCAN tests it raised four astatides' formation energies by 0.2 eV per At atom, lowered KAtF₄'s by as much, and narrowed the astatides' gaps by up to 0.9 eV.", "The gap in r²SCAN+rVV10 is typically 20 to 30% too narrow, by our tests.", "With spin–orbit coupling a gap in r²SCAN+rVV10 is usually too narrow, so it needn't be nearer the real one than the gap without."], "caution": "Some of these results are doubtful; see the notes after them.", "values": {"refractive_index_at_long_wavelengths": 2.05, "electronic_permittivity": 4.21, "refractive_index_at_589_nm": 2.16, "abbe_number": 13, "onset_of_direct_absorption_at_1_per_μm_eV": 3.73, "onset_above_band_gap_eV": 0.3, "onset_of_direct_absorption_at_10_per_μm_eV": 3.94, "direct_absorption_at_589_nm_per_μm": 0, "efficiency_of_an_ideal_solar_cell_0.5_μm_thick_by_direct_absorption_percent": 0.5}, "structure": {"cell": {"a": 12.348}, "sites": [["Cs", "8c", 0.25, 0.25, 0.25], ["Na", "4a", 0, 0, 0], ["Lu", "4b", 0.5, 0.5, 0.5], ["At", "24e", 0.2543, 0, 0]], "relaxed_in": "r²SCAN+rVV10", "starting_structure": "a guess, made by putting other elements into another crystal's structure, with its cell estimated from like compounds, by learned potentials and a fit to DFT's volumes"}, "ground_state": {"method": "r²SCAN+rVV10", "program": "dft", "energy_above_hull_meV_per_atom": 25, "magnetic_order": "none"}, "notes_on_the_results": {"notes": ["Every transition is moved up by 0.24 eV, which makes the least direct gap 3.43 eV, as in HSE06. That is also its band gap.", "The transition across r²SCAN+rVV10's least direct gap, at Γ, is forbidden or nearly so: its Kane energy 2|p|²/m is under 0.01 eV. The first transition at that point whose mean Kane energy is 1 eV or more lies 0.30 eV higher.", "Direct absorption that is under 1 per μm, but can still matter in a thick piece, begins at the least direct gap of 3.43 eV.", "Up to 10 eV, the mean ε₂, smoothed by 0.1 eV, has peaks of 6.0 at 4.2 eV, 6.4 at 6.4 eV, 6.4 at 7.2 eV and 3.8 at 9.0 eV.", "Spin–orbit coupling, which is left out, narrows the least direct gap by 0.68 eV, and may move the onsets by as much. A solar cell's efficiency could be far from this one."]}, "run_times": {"this_property": ["HSE06 single point with band energies (10 atoms, 16 k-points, bands at 2 k-points): 28 s on 16 vCPUs (AMD EPYC).", "r²SCAN+rVV10 single point with independent-particle optics, 2 runs (10 atoms, 4×4×4 k-mesh): 20 s (1 k-point for the optics, 34 empty bands) and 2.2 min (82 empty bands, k·p interpolation between the k-points) on 4 vCPUs (AMD EPYC).", "Together these used 18 vCPU-minutes."]}}